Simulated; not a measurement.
{"film": "amorphous Ga–Zn oxide (Ga:Zn = 1:1)", "defect": "an oxygen vacancy", "method": "Plane-wave PAW DFT in VASP 6.6.1, with the potentials In_d, Ga_d_GW, Zn, O and H, at 450 eV, in a periodic amorphous cell of about 72 metal atoms, made self-consistent at the one k-point (¼, ¼, ¼). Each run begins with a rough one in PBEsol, which in a charged cell gives a BRMIX warning, as it starts from neutral atoms. Every run is a single point at a structure that r²SCAN relaxed in our DFT code, in a cell that a learned potential had quenched. A defect's structure is a minimum from a search about one site. It needn't be the lowest there, nor its charge the stable one. The cell has one defect for about 100 O, and a uniform background cancels any charge. Its O are matched to the perfect film's by the least movement, which also names any vacant site, and a distance from the defect is from the nearest of that site and its H. The O K edge is the absorption of X-rays by one O's 1s electron, in the dipole approximation, as the mean of three polarisations. The cell is made self-consistent, without spin, with a whole 1s electron or half of one taken from that O and from the cell, in the meta-GGA r²SCAN or LAK. With that density held, the empty levels are found at four special k-points. A line's energy is its level, plus the cost in total energy of the whole hole in the same functional, plus one constant for each method, which puts crystalline ZnO's highest peak at 537.6 eV, the median of seven published spectra, which span 1.1 eV. Lines are Gaussians, 1 eV wide at half height, and there are no vibrations or excitations of a second electron. Everything is for 528 to 548 eV. The edge is where the cross-section first reaches 0.25 Mb, the mean energy is weighted by it, and a peak is a maximum that stands out by 3% of the highest. An initial-state shift is the depth of r²SCAN's 1s level with no hole, less the mean in the perfect cell. For that, the levels of the half of the atoms that lie furthest from the defect are aligned with the perfect cell's. The O is the hydroxyl's, or at a vacancy the one within 4 Å whose level the vacancy changes most, up or down. It's compared with the O at the same site of the perfect film. A film's spectrum would be the mean over all its O. In, Ga and Zn count as bonded to O within 2.65, 2.35 and 2.5 Å, and to H within 2.45, 2.2 and 2.25, and H to O within 1.3.", "film's_making": "The film is modelled by 8 cubic, periodic and stoichiometric cells of 162 atoms, with no surface and no hydrogen of their own. A learned potential cooled each from a melt, at 10 K/ps from 1,900 to 700 K, at no pressure. r²SCAN relaxed the cells to zero pressure, though a cube keeps a shear stress of about 1 GPa, and aged them: it put a vacancy (neutral, and +2) or a proton at each O, or a hydride beside each metal atom, relaxed, undid that and relaxed again, and kept any form that was over 0.04 eV lower with no O–O or metal–metal bond. A wider search can still find lower ones. A sputtered or ALD film isn't made so, and its structure may differ.", "known_errors": "At three sites in r²SCAN with a whole hole, a 3×3×3 mesh in place of the four k-points changed the cross-section by 1% on average, and moved the edge and peaks by at most 0.1 eV, though a faint peak can come or go. No larger cell was tried, and no second code has repeated a spectrum.", "lab_check": "Six measured peaks of crystalline β-Ga₂O₃, In₂O₃ and Mg(OH)₂ were compared with our nearest ones. On the scale that we had fixed beforehand, from the highest peaks of ZnO and MgO, r²SCAN's with a whole hole were 1.0 eV off on average, or 30% of the peaks' spacing, which misses our bar of 15%. That matched different peaks of MgO, so after seeing the spectra we set the scale here on ZnO alone. On it the miss is 0.5 eV (15%) with a whole hole in either functional, which is no fresh test. Half a hole does as well on the oxides, but gives no separate first peak in the hydroxide. The heights weren't checked, and we found no measured spectrum of a film like these or of a defect.", "series": "O K edges: oxygen vacancies in amorphous Ga–Zn oxide (Ga:Zn = 1:1)", "cell": {"name": "cell 4, site 106", "atoms_with_no_defect": "Ga36 Zn36 O90", "side_Å": 12.64, "film's_density_g/cm³": 5.17}, "charge": "0", "metals_about_the_vacant_site_in_the_perfect_film": "GaZn2", "atoms_within_4_Å_of_the_defect_or_described_below,_by_their_numbers_in_this_cell,_xyz_in_Å": "the vacant site: 0.00 0.00 0.00; Zn 36: 1.37 0.21 -0.22; Ga 24: -0.47 1.13 1.15; Zn 38: -0.65 -1.56 -0.86; O 141: -0.97 2.60 0.10; O 117: 2.33 -1.27 -0.85; O 103: 1.44 1.83 -1.67; O 84: -2.03 0.62 1.96; O 128: -2.00 -2.10 0.92; Ga 33: -0.23 2.63 -1.60; O 143: 2.89 1.28 0.84; O 83: 0.50 1.92 2.60; O 122: -2.32 -1.37 -1.94; Ga 3: -3.13 -0.67 1.26; O 104: -1.34 1.78 -2.79; O 106: -0.18 -3.55 -0.47; O 73: 0.08 -2.23 -2.84; Zn 50: -2.67 0.40 -2.59; Ga 26: 2.14 2.52 2.04", "O": "atom 103", "is": "the most changed O within 4 Å", "neighbours_(and_how_many_O_each_metal_has)": "Ga at 1.85 Å (4 O), Ga at 2.00 Å (6 O), Zn at 2.04 Å (4 O), Zn at 2.18 Å (3 O)", "from_the_defect_Å": 2.87, "in_the_perfect_film": "Ga at 1.88 Å (4 O), Ga at 1.94 Å (4 O), Zn at 2.11 Å (4 O), Zn at 2.12 Å (4 O)", "moved_from_there_Å": 0.18, "initial-state_shift_in_r²SCAN_eV": 0.3, "of_which_the_change_from_the_perfect_film_eV": -0.58, "absorption_in_the_perfect_film": {"cross-section_in_Mb_at_every_0.5_eV_from_528_eV": {"r²SCAN, whole hole": "0.00 0.00 0.00 0.00 0.00 0.00 0.00 0.00 0.02 0.07 0.29 0.76 1.22 1.30 1.22 1.20 1.10 1.02 0.94 0.76 0.66 0.68 0.65 0.57 0.52 0.57 0.58 0.52 0.47 0.45 0.39 0.32 0.33 0.32 0.31 0.32 0.33 0.33 0.30 0.28 0.30", "r²SCAN, half a hole": "0.00 0.00 0.00 0.00 0.00 0.00 0.00 0.01 0.04 0.12 0.30 0.58 0.85 0.98 1.14 1.34 1.39 1.33 1.13 0.95 0.95 0.93 0.83 0.74 0.74 0.74 0.73 0.71 0.67 0.57 0.46 0.44 0.41 0.39 0.38 0.39 0.40 0.36 0.34 0.35 0.38", "LAK, whole hole": "0.00 0.00 0.00 0.00 0.00 0.00 0.00 0.00 0.02 0.10 0.35 0.82 1.17 1.21 1.20 1.21 1.09 0.98 0.86 0.69 0.62 0.66 0.63 0.55 0.50 0.54 0.55 0.50 0.46 0.44 0.38 0.32 0.31 0.31 0.30 0.31 0.32 0.32 0.29 0.28 0.30"}, "peaks_in_eV_(and_Mb)": {"r²SCAN, whole hole": "534.3 (1.31), 540.8 (0.58)", "r²SCAN, half a hole": "535.9 (1.39)", "LAK, whole hole": "534.3 (1.22), 538.6 (0.66), 540.8 (0.56)"}, "edge_eV": {"r²SCAN, whole hole": 532.95, "r²SCAN, half a hole": 532.88, "LAK, whole hole": 532.85}, "mean_energy_eV": {"r²SCAN, whole hole": 538.52, "r²SCAN, half a hole": 538.94, "LAK, whole hole": 538.48}}, "absorption_with_the_defect": {"cross-section_in_Mb_at_every_0.5_eV_from_528_eV": {"r²SCAN, whole hole": "0.00 0.00 0.00 0.00 0.00 0.00 0.00 0.04 0.13 0.23 0.37 0.66 0.96 1.14 1.19 1.14 1.02 0.85 0.75 0.68 0.72 0.72 0.69 0.74 0.86 0.88 0.69 0.54 0.51 0.45 0.36 0.32 0.32 0.31 0.28 0.25 0.23 0.23 0.25 0.27 0.29", "r²SCAN, half a hole": "0.00 0.00 0.00 0.00 0.00 0.00 0.03 0.08 0.14 0.21 0.36 0.57 0.77 0.96 1.20 1.37 1.13 0.91 0.80 0.85 0.89 0.86 0.89 1.00 1.10 1.03 0.90 0.83 0.75 0.59 0.49 0.46 0.44 0.39 0.33 0.29 0.28 0.29 0.31 0.33 0.32", "LAK, whole hole": "0.00 0.00 0.00 0.00 0.00 0.00 0.01 0.05 0.15 0.24 0.38 0.66 0.92 1.09 1.16 1.15 1.01 0.81 0.69 0.64 0.69 0.70 0.68 0.73 0.83 0.81 0.64 0.52 0.51 0.44 0.35 0.31 0.31 0.30 0.28 0.24 0.23 0.23 0.25 0.27 0.29"}, "peaks_in_eV_(and_Mb)": {"r²SCAN, whole hole": "534.9 (1.19), 540.3 (0.90)", "r²SCAN, half a hole": "535.4 (1.37), 540.0 (1.10)", "LAK, whole hole": "535.2 (1.16), 540.2 (0.85)"}, "edge_eV": {"r²SCAN, whole hole": 532.59, "r²SCAN, half a hole": 532.68, "LAK, whole hole": 532.56}, "mean_energy_eV": {"r²SCAN, whole hole": 538.53, "r²SCAN, half a hole": 538.93, "LAK, whole hole": 538.51}}, "change_from_the_perfect_film_eV": {"edge": {"r²SCAN, whole hole": -0.36, "r²SCAN, half a hole": -0.2, "LAK, whole hole": -0.29}, "mean energy": {"r²SCAN, whole hole": 0.0, "r²SCAN, half a hole": -0.01, "LAK, whole hole": 0.02}}, "run_times": ["r²SCAN ground state, with core levels and field gradients, in VASP, 2 runs (161 to 162 atoms): 352 to 473 s each on 16 vCPUs (AMD EPYC, Intel Xeon).", "r²SCAN single point with a core hole, and its absorption at that density, in VASP, 2 runs (161 to 162 atoms): 1,158 to 1,427 s each on 16 vCPUs (AMD EPYC, Intel Xeon).", "r²SCAN single point with half a core hole, and its absorption at that density, in VASP, 2 runs (161 to 162 atoms): 1,487 to 1,815 s each on 16 vCPUs (AMD EPYC, Intel Xeon).", "LAK single point with a core hole, and its absorption at that density, in VASP, 2 runs (161 to 162 atoms): 1,767 to 2,326 s each on 16 vCPUs (AMD EPYC).", "LAK ground state, with core levels and field gradients, in VASP, 2 runs (161 to 162 atoms): 640 to 723 s each on 16 vCPUs (AMD EPYC)."]}